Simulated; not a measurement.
{"title": "On SnF₄(001), BCl₃ hands one Cl to one Sn atom that has 1 already, and leaves with one of the surface's halogen atoms", "sort": "barrier of a ligand exchange", "process": "A model of a step in thermal atomic layer etching. Materials and reagents are varied systematically, so this pair needn't be a known or workable etch.", "equation": "F* + BCl₃ → Cl* + BFCl₂", "notation": "A star marks what is bound to the surface. Each gas is the one written molecule, though some would condense or form dimers, as those of Al and Ga do strongly.", "surface": "SnF₄(001). The reacting atom is one of the top Sn atoms, chosen for its low coordination. Before any exchange it has 6 F as neighbours, of which 2 F are terminal. Only paths that hand the ligand to that atom were searched. It already carries 1 Cl in place of as many of the surface's F, in the lowest form that a search with the potential and DFT's relaxations found.", "series": [{"series": "On fluorides and fluorinated surfaces, BCl₃ hands one Cl to a metal atom that has 1 already, and leaves with one of the surface's halogen atoms", "what_changes": "the surface", "here": "SnF₄(001)"}, {"series": "On SnF₄(001), a reagent hands one Cl to one Sn atom that has 1 already, and leaves with one of the surface's halogen atoms", "what_changes": "the reagent", "here": "BCl₃"}, {"series": "On SnF₄(001), BCl₃ hands one Cl after another to one Sn atom", "what_changes": "the number that the atom has already", "here": 1}], "method": {"slab": "The slab was cut from the crystal, at r²SCAN+rVV10's lattice, as a stoichiometric and nonpolar one whose ending the learned potential PET-MAD chose. Both its sides were relaxed in r²SCAN+rVV10 before its lowest atoms were held. For this record DFT relaxed all but the 40 held atoms of the slab's 150 (Sn₃₀ClF₁₁₉), in a periodic cell of 12.84 by 12.84 Å at 90° (1.65 nm²) that is 27.5 Å high.", "dft": "Plane-wave PAW DFT, with a cutoff of 570 eV (around which the plane waves fade out), the Γ point alone, Gaussian smearing of 0.02 eV and a dipole correction. Each gas is one molecule in a box, at the same cutoff. Structures were converged on r²SCAN+rVV10's own forces, to 0.03 eV/Å unless a doubt says otherwise, by our optimiser, in which a learned potential only chooses the next point. Each energy is then a single point with a search for lower electronic states, magnetic ones included. The values in HSE06-D3(BJ), rev-vdW-DF2, RPBE and ωB97M-V are such single points on r²SCAN+rVV10's structures, and not those methods' own minima or saddles. RPBE has no dispersion term, so can put a state that dispersion binds, as it does a large adsorbed molecule, far too high.", "search": "Paths were searched with the potential PET-MAD (PET-MAD-S 1.6, learned from r²SCAN without spin), with D3(BJ) added. From 48 choices of reacting atoms it relaxed 194 poses with the bonds half made, tried to climb from 10 of them to saddles, and drove the bonds from 20 other starts, and found 30 paths, repeats included. 2 of the lowest paths were then tried in DFT. The record gives one that runs downhill from the gas if there is one, and otherwise the lowest, preferring those without side reactions. Each saddle has a negative curvature in DFT, and was followed down on both sides. A lower path, or another reaction altogether, may exist. Any barrier between the gas and the path's start wasn't searched for in DFT. Where a path's products lie above its saddle, it was ranked mostly by their energy in the potential. The potential also searched for deeper bound states, from about 30 starts in which the ligand had already passed. By the potential, none was deep enough for its rise to the products to exceed the path's largest.", "zero_point_terms": "They are harmonic, from the vibrations of 13 atoms at and around the reacting bonds, with all the others held.", "warnings": "The optimiser's points go through the program's interface for dynamics, which can warn of a trajectory's energy whenever the search jumps to an unrelated structure. A real change of electronic state at a given structure shows against its single point, and is then listed as a doubt."}, "known_errors": ["This sort missed our check against the temperatures at which chlorosilanes begin to exchange Cl for F on fluoride powders, which tests only an order. Over 14 cases, the path's highest point over the free reagent in r²SCAN+rVV10 put 16 of 22 like pairs (73%) in the measured order, where the mark was 75% and chance gives 50%. No other reagent or sort of surface was tested. Si(CH₃)₄, which doesn't react, lay above SiCl₄ on 5 of the 5 fluorides that have both values, where the mark was 5 of 6. No single step's measured barrier was found.", "A search with twice the effort and another seed led DFT to a highest saddle or a product over 0.1 eV lower in 8 of 28 repeated cases (by up to 1.19 eV), and to another sort of outcome in 3. On bare oxides alone, it found a lower one in 4 of 7. A finer k-mesh changed 14 cases' energies by 0.003 eV on average (0.4% of their mean size), and by at most 0.01.", "Molecules and crystals passed our check of the changes between like cases, against measured or tabulated enthalpies, which include the vibrations that these energies lack. r²SCAN+rVV10's mean errors, with their shares of the enthalpies' mean size, were 0.17 eV (5%) for 19 sublimations of halides, 0.10 eV (9%) for 13 gaseous dimers and adducts, 0.31 eV (33%) for 9 gas reactions that each exchange two to four F for Cl (half of it from InF₃ alone) and 0.33 eV (35%) for 4 reactions that form gaseous acetylacetonates. In the first two groups its values mostly lie above the enthalpies. On r²SCAN+rVV10's structures the four shares were 4, 8, 50 and 52% in HSE06-D3(BJ); 11, 10, 39 and 46% in rev-vdW-DF2; 43, 42, 41 and 53% in RPBE; 4, 5, 35 and 24% in ωB97M-V.", "Energies are electronic ones, extrapolated to no smearing, with no zero-point, thermal or entropy terms and no spin–orbit coupling. They hold for this slab and coverage, and the slab's size wasn't varied for this case."], "doubts": ["Some of these results are doubtful; see the notes after them."], "reacting_bonds": {"site_and_mechanism": "B goes to a terminal F that isn't bonded to that Sn atom", "bonds_to_form": ["Cl152–Sn13", "B151–F117"], "bonds_to_break": ["B151–Cl152"]}, "outcome": "One saddle was found on the path. The step's largest rise is from the path's start to the products apart.", "values": [{"quantity": "barrier", "definition": "The energy of the saddle less that of the path's start.", "eV": {"r²SCAN+rVV10": 0.78, "HSE06-D3(BJ)": 0.92, "rev-vdW-DF2": 0.62, "RPBE": 0.98, "ωB97M-V": 0.78}, "agreement": "The slab's 4 methods with dispersion span 0.30 eV, or 38% of r²SCAN+rVV10's value.", "zero_point_term_to_add_eV": {"r²SCAN+rVV10": 0.01}}, {"quantity": "saddle's energy from the gas", "definition": "The energy of the saddle less that of the reactants apart. It's negative where the saddle lies below the gas's level.", "eV": {"r²SCAN+rVV10": 0.49, "HSE06-D3(BJ)": 0.63, "rev-vdW-DF2": 0.41, "RPBE": 1.22, "ωB97M-V": 0.49}, "agreement": "The slab's 4 methods with dispersion agree on the sign, and span 0.22 eV, or 45% of r²SCAN+rVV10's value. RPBE, without dispersion, has the same sign as r²SCAN+rVV10.", "zero_point_term_to_add_eV": {"r²SCAN+rVV10": 0.03}}, {"quantity": "reverse barrier", "definition": "The energy of the saddle less that of the path's end.", "eV": {"r²SCAN+rVV10": 0.13, "HSE06-D3(BJ)": 0.12, "rev-vdW-DF2": 0.25, "RPBE": 0.4, "ωB97M-V": 0.15}, "agreement": "The slab's 4 methods with dispersion span 0.13 eV, or 100% of r²SCAN+rVV10's value.", "zero_point_term_to_add_eV": {"r²SCAN+rVV10": -0.02}}, {"quantity": "largest rise", "definition": "Each method's own largest rise from one state to a later one, between the reactants and the products, among the states that it calculated. In r²SCAN+rVV10 it's from the path's start to the products apart.", "eV": {"r²SCAN+rVV10": 1.36, "HSE06-D3(BJ)": 1.38, "rev-vdW-DF2": 0.8, "RPBE": 1.22, "ωB97M-V": 1.33}, "agreement": "The slab's 4 methods with dispersion span 0.58 eV, or 43% of r²SCAN+rVV10's value.", "zero_point_term_to_add_eV": {"r²SCAN+rVV10": 0.01}}, {"quantity": "adsorption energy", "definition": "The energy of the path's start less that of the reactants apart. It's negative where the gas binds, before it reacts. Only places near the reacting sites were searched.", "eV": {"r²SCAN+rVV10": -0.29, "HSE06-D3(BJ)": -0.29, "rev-vdW-DF2": -0.21, "RPBE": 0.24, "ωB97M-V": -0.29}, "agreement": "The slab's 4 methods with dispersion agree on the sign, and span 0.08 eV, or 28% of r²SCAN+rVV10's value. RPBE, without dispersion, has the opposite sign to r²SCAN+rVV10.", "zero_point_term_to_add_eV": {"r²SCAN+rVV10": 0.01}}, {"quantity": "reaction energy", "definition": "The energy of the products apart less that of the reactants apart. It's negative where the step releases energy. The surface after was relaxed from this path's end, and may not be in its lowest form.", "eV": {"r²SCAN+rVV10": 1.07, "HSE06-D3(BJ)": 1.09, "rev-vdW-DF2": 0.59, "RPBE": 0.48, "ωB97M-V": 1.04}, "agreement": "The slab's 4 methods with dispersion agree on the sign, and span 0.50 eV, or 47% of r²SCAN+rVV10's value. RPBE, without dispersion, has the same sign as r²SCAN+rVV10.", "zero_point_term_to_add_eV": {"r²SCAN+rVV10": 0.02}}, {"quantity": "reaction energy before anything leaves", "definition": "The energy of the path's end less that of the reactants apart.", "eV": {"r²SCAN+rVV10": 0.35, "HSE06-D3(BJ)": 0.51, "rev-vdW-DF2": 0.16, "RPBE": 0.82, "ωB97M-V": 0.34}, "agreement": "The slab's 4 methods with dispersion agree on the sign, and span 0.35 eV, or 100% of r²SCAN+rVV10's value. RPBE, without dispersion, has the same sign as r²SCAN+rVV10.", "zero_point_term_to_add_eV": {"r²SCAN+rVV10": 0.04}}, {"quantity": "desorption energy of what leaves", "definition": "The energy of the products apart less that of the path's end. It includes the surface's relaxation afterwards, and no barrier to it was searched for.", "eV": {"r²SCAN+rVV10": 0.72, "HSE06-D3(BJ)": 0.59, "rev-vdW-DF2": 0.43, "RPBE": -0.34, "ωB97M-V": 0.7}, "agreement": "The slab's 4 methods with dispersion agree on the sign, and span 0.29 eV, or 40% of r²SCAN+rVV10's value. RPBE, without dispersion, has the opposite sign to r²SCAN+rVV10.", "zero_point_term_to_add_eV": {"r²SCAN+rVV10": -0.02}}, {"quantity": "reaction energy once the surface has settled", "definition": "The same equation's energy, with the surface after in the lowest form that a separate search found for the ligand on that atom. It was relaxed by DFT, at a cutoff of 570 eV throughout, and no path to it was calculated. This record's doubts don't cover that form. In that form, 1 Cl lies under the surface, and no way there was calculated. So that state's energy isn't that of binding on top.", "eV": {"r²SCAN+rVV10": -0.11, "rev-vdW-DF2": -0.23, "RPBE": -0.13, "HSE06-D3(BJ)": -0.28, "ωB97M-V": -0.22}, "agreement": "The slab's 4 methods with dispersion agree on the sign, and span 0.17 eV, or 155% of r²SCAN+rVV10's value. RPBE, without dispersion, has the same sign as r²SCAN+rVV10."}], "rate_constants": {"about": "log₁₀ of rates in s⁻¹ over one saddle at one site, by harmonic transition-state theory. Each takes its method's energies, and r²SCAN+rVV10's quantum vibrations of the atoms that the zero-point terms cover, with those under 50 cm⁻¹ raised to that. The spread is that of the methods with dispersion. It isn't the whole error, since tunnelling, other paths, anharmonic motion and the other atoms' entropy are left out. None is given where a barrier is too low for the theory, or from a molecule that the method binds by under 3kT. They haven't been checked against measurements, and aren't rates of growth or etching.", "tables": [{"of": "From the gas over the saddle. It's for a free site and an ideal gas at 1 Torr, and holds while adsorbed molecules mostly desorb again. None is given where they would mostly fill the site. The products lie above this saddle, so the whole step can be far slower.", "rates": [{"celsius": 150, "log10_per_second": {"r²SCAN+rVV10": -6.2, "HSE06-D3(BJ)": -7.9, "rev-vdW-DF2": -5.3, "RPBE": -15.0, "ωB97M-V": -6.3}, "spread_in_decades": 2.6}, {"celsius": 250, "log10_per_second": {"r²SCAN+rVV10": -4.9, "HSE06-D3(BJ)": -6.3, "rev-vdW-DF2": -4.2, "RPBE": -12.0, "ωB97M-V": -5.0}, "spread_in_decades": 2.1}, {"celsius": 350, "log10_per_second": {"r²SCAN+rVV10": -4.0, "HSE06-D3(BJ)": -5.2, "rev-vdW-DF2": -3.4, "RPBE": -10.0, "ωB97M-V": -4.1}, "spread_in_decades": 1.8}]}, {"of": "From the path's start over the saddle. The molecule can desorb instead, so this doesn't rank gases by how readily they react. The products lie above this saddle, so the whole step can be far slower.", "rates": [{"celsius": 150, "log10_per_second": {"r²SCAN+rVV10": 1.6, "HSE06-D3(BJ)": 0.0, "rev-vdW-DF2": 3.5, "RPBE": null, "ωB97M-V": 1.6}, "spread_in_decades": 3.5}, {"celsius": 250, "log10_per_second": {"r²SCAN+rVV10": 3.4, "HSE06-D3(BJ)": 2.0, "rev-vdW-DF2": 4.9, "RPBE": null, "ωB97M-V": 3.3}, "spread_in_decades": 2.9}, {"celsius": 350, "log10_per_second": {"r²SCAN+rVV10": 4.6, "HSE06-D3(BJ)": 3.5, "rev-vdW-DF2": 5.9, "RPBE": null, "ωB97M-V": 4.6}, "spread_in_decades": 2.4}]}, {"of": "Backwards from the path's end over the saddle. The molecule can desorb instead, so this doesn't rank gases by how readily they react.", "rates": [{"celsius": 150, "log10_per_second": {"r²SCAN+rVV10": 10.7, "HSE06-D3(BJ)": 10.9, "rev-vdW-DF2": 9.3, "RPBE": null, "ωB97M-V": 10.6}, "spread_in_decades": 1.6}, {"celsius": 250, "log10_per_second": {"r²SCAN+rVV10": 11.0, "HSE06-D3(BJ)": 11.1, "rev-vdW-DF2": 9.9, "RPBE": null, "ωB97M-V": 10.9}, "spread_in_decades": 1.2}, {"celsius": 350, "log10_per_second": {"r²SCAN+rVV10": 11.2, "HSE06-D3(BJ)": 11.3, "rev-vdW-DF2": 10.2, "RPBE": null, "ωB97M-V": 11.1}, "spread_in_decades": 1.1}]}]}, "states": {"about": "All of these are r²SCAN+rVV10's, unless a key names another method. An atom's number is its place in the cell, and a bonded neighbour is any atom within about 1.3 times the sum of the covalent radii, which at a saddle can be a mere contact. Energies count from the surface before the step, with any arriving gas far away. An imaginary wavenumber is from DFT's curvature along a direction that the optimiser's model gave, so its size is a lower limit. Stiff vibrations are the harmonic ones above 1300 cm⁻¹, of the atoms around the reacting bonds alone. A slab's gap and edges are those of the whole thin slab at its k-points, surface states and underside included, so they aren't the material's own. Where a molecule has no bound empty level, its LUMO is a state of its box. The dipole is the whole cell's, and is positive where its positive end is on top. A bond is called parted once it's over a fifth longer than at first, so its atoms can still be bonded neighbours.", "in_order": [{"state": "the surface before the step", "is": "a minimum", "bonded_neighbours_Å": {"Sn13": "F79 1.89, F116 2.05, F78 2.05, F82 2.05, F91 2.05, Cl150 2.27", "F117": "Sn22 1.87"}, "bader_charges_e": {"Sn13": 2.7, "F117": -0.67}, "gap_eV": {"r²SCAN+rVV10": 3.21, "HSE06-D3(BJ)": 4.21}, "band_edges_from_the_vacuum_eV": {"r²SCAN+rVV10": {"highest_filled": -9.85, "lowest_empty": -6.64}, "HSE06-D3(BJ)": {"highest_filled": -10.59, "lowest_empty": -6.39}}, "dipole_e_Å": 0.19}, {"state": "the arriving gas", "is": "a molecule of BCl₃", "lengths_Å": {"B151–Cl152": 1.74}, "bonded_neighbours_Å": {"B151": "Cl152 1.74, Cl153 1.74, Cl154 1.74", "Cl152": "B151 1.74"}, "bader_charges_e": {"B151": 2.12, "Cl152": -0.71}, "homo_lumo_gap_eV": {"r²SCAN+rVV10": 5.6, "HSE06-D3(BJ)": 6.52}}, {"state": "the path's start", "is": "a minimum", "energy_eV": -0.29, "lengths_Å": {"Cl152–Sn13": 4.63, "B151–F117": 2.78, "B151–Cl152": 1.75}, "bonded_neighbours_Å": {"Sn13": "F79 1.89, F91 2.05, F82 2.05, F78 2.05, F116 2.05, Cl150 2.26", "F117": "Sn22 1.88", "B151": "Cl154 1.74, Cl153 1.74, Cl152 1.75", "Cl152": "B151 1.75"}, "bader_charges_e": {"Sn13": 2.7, "F117": -0.68, "B151": 2.13, "Cl152": -0.7, "sum over the atoms from the gas": 0.02}, "gap_eV": {"r²SCAN+rVV10": 1.48, "HSE06-D3(BJ)": 2.42}, "dipole_e_Å": 0.23}, {"state": "the saddle", "is": "a saddle", "energy_eV": 0.49, "lengths_Å": {"Cl152–Sn13": 2.5, "B151–F117": 1.44, "B151–Cl152": 2.44}, "angles_deg": {"B151–Cl152–Sn13": 112, "Cl152–B151–F117": 93}, "imaginary_wavenumber_per_cm": 127, "bonded_neighbours_Å": {"Sn13": "F79 1.90, F78 2.14, F82 2.15, F91 2.16, F116 2.35, Cl150 2.30, Cl152 2.50", "F117": "B151 1.44, Sn22 2.14", "B151": "F117 1.44, Cl154 1.73, Cl153 1.73", "Cl152": "Sn13 2.50"}, "bader_charges_e": {"Sn13": 2.55, "F117": -0.83, "B151": 2.2, "Cl152": -0.54}, "gap_eV": {"r²SCAN+rVV10": 2.52, "HSE06-D3(BJ)": 3.48}, "dipole_e_Å": 0.52}, {"state": "the path's end", "is": "a minimum", "energy_eV": 0.35, "lengths_Å": {"Cl152–Sn13": 2.54, "B151–F117": 1.38, "B151–Cl152": 3.56}, "bonded_neighbours_Å": {"Sn13": "F79 1.89, F82 2.08, F78 2.10, F91 2.18, F116 2.43, Cl150 2.28, Cl152 2.54", "F117": "B151 1.38, Sn22 2.25", "B151": "F117 1.38, Cl154 1.71, Cl153 1.71", "Cl152": "Sn13 2.54, Sn10 2.59"}, "bader_charges_e": {"Sn13": 2.58, "F117": -0.84, "B151": 2.25, "Cl152": -0.56}, "gap_eV": {"r²SCAN+rVV10": 2.92, "HSE06-D3(BJ)": 3.89}, "dipole_e_Å": 0.81, "other_bonds_since_the_reactants": "Sn10–Cl152 formed, and Sn22–F117 parted"}, {"state": "the surface after the step", "is": "a minimum", "lengths_Å": {"Cl152–Sn13": 2.53}, "bonded_neighbours_Å": {"Sn13": "F79 1.89, F82 2.07, F78 2.09, F91 2.20, Cl150 2.27, Cl152 2.53", "Cl152": "Sn13 2.53, Sn10 2.54"}, "bader_charges_e": {"Sn13": 2.56, "Cl152": -0.53}, "gap_eV": {"r²SCAN+rVV10": 2.75, "HSE06-D3(BJ)": 3.74}, "band_edges_from_the_vacuum_eV": {"r²SCAN+rVV10": {"highest_filled": -9.42, "lowest_empty": -6.67}, "HSE06-D3(BJ)": {"highest_filled": -10.14, "lowest_empty": -6.41}}, "dipole_e_Å": 0.26, "other_bonds_since_the_reactants": "Sn10–Cl152 formed, and Sn13–F116 parted"}, {"state": "the leaving gas", "is": "a molecule of BCl₂F", "lengths_Å": {"B151–F117": 1.31}, "stiff_vibrations_per_cm": [1323], "bonded_neighbours_Å": {"F117": "B151 1.31", "B151": "F117 1.31, Cl154 1.74, Cl153 1.74"}, "bader_charges_e": {"F117": -0.84, "B151": 2.27}, "homo_lumo_gap_eV": {"r²SCAN+rVV10": 6.59, "HSE06-D3(BJ)": 7.53}}]}, "structures": {"about": "Positions in Å of the reacting groups and the atoms that hold them, with the vacuum along +z. The minima and saddles are r²SCAN+rVV10's. The slab is periodic in its plane, so two bonded atoms may be printed a cell apart.", "the path's start": "Sn10 7.70 3.85 15.56; Sn13 6.43 -0.01 15.63; Sn22 2.57 1.29 15.53; F78 7.06 1.93 15.63; F79 6.41 0.04 13.74; F82 8.37 -0.64 15.50; F91 5.76 -1.94 15.47; F116 4.49 0.66 15.59; F117 2.54 1.23 17.41; Cl150 6.47 -0.18 17.89; B151 3.59 2.41 19.70; Cl152 5.08 2.92 18.95; Cl153 3.51 0.86 20.48; Cl154 2.21 3.48 19.71", "the saddle": "Sn10 7.78 3.83 15.68; Sn13 6.44 0.11 16.13; Sn22 2.59 1.24 15.31; F78 7.70 1.83 15.93; F79 6.27 0.37 14.26; F82 8.33 -0.67 15.46; F91 5.77 -1.88 15.60; F116 4.14 0.16 15.68; F117 2.47 1.43 17.43; Cl150 7.07 -0.88 18.11; B151 3.30 1.09 18.55; Cl152 5.32 1.90 17.46; Cl153 3.57 -0.61 18.75; Cl154 3.20 2.24 19.84", "the path's end": "Sn10 7.69 3.70 15.92; Sn13 6.58 0.19 16.03; Sn22 2.58 1.29 15.26; F78 8.12 1.62 16.04; F79 6.36 0.43 14.17; F82 8.30 -0.89 15.54; F91 5.79 -1.79 15.57; F116 4.17 0.35 15.81; F117 2.39 1.54 17.49; Cl150 6.70 -0.58 18.18; B151 2.89 1.13 18.71; Cl152 5.67 2.40 16.88; Cl153 3.15 -0.55 18.92; Cl154 3.15 2.37 19.86"}, "notes_on_the_results": {"doubts": ["This path leaves the surface 1.18 eV above its lowest form, so its reaction energy, and any rise to its products, overstate what the exchange has to cost."]}, "run_times": ["search for low forms with the learned potential PET-MAD and D3(BJ), 5 runs (145 to 150 atoms): 1,744 to 8,498 s each on 16 vCPUs (AMD EPYC).", "r²SCAN+rVV10 relaxation, with the learned potential PET-MAD choosing the steps, 10 runs (150 to 154 atoms): 50 to 197 s each on 16 vCPUs (AMD EPYC, Intel Xeon).", "r²SCAN+rVV10 single point, with a search for lower electronic states, 13 runs (150 to 154 atoms): 75 to 227 s each on 16 vCPUs (AMD EPYC, Intel Xeon, Intel Xeon 6975P-C).", "search for a molecule's low forms with the learned potential OrbMol-v2, 2 runs (4 atoms): 10 to 11 s each on 8 vCPUs (AMD EPYC).", "search for the step's paths with the learned potential PET-MAD and D3(BJ) (154 atoms): 3,090 s on 16 vCPUs (AMD EPYC).", "r²SCAN+rVV10 relaxation of a molecule in the DFT code, with the learned potential PET-MAD choosing the steps, 3 runs (4 atoms): 17 to 48 s each on 8 vCPUs (AMD EPYC, Intel Xeon).", "r²SCAN+rVV10 single point of a molecule in the DFT code, with a search for lower electronic states, 5 runs (4 atoms): 17 to 62 s each on 8 vCPUs (AMD EPYC, Intel Xeon).", "r²SCAN+rVV10 search for saddles and their ends in the DFT code, with the learned potential PET-MAD choosing the steps (154 atoms): 976 s on 16 vCPUs (Intel Xeon).", "rev-vdW-DF2 single point of a molecule in the DFT code, with a search for lower electronic states, 4 runs (4 atoms): 12 to 53 s each on 8 vCPUs (AMD EPYC, Intel Xeon).", "RPBE single point of a molecule in the DFT code, with a search for lower electronic states, 4 runs (4 atoms): 7 to 32 s each on 8 vCPUs (AMD EPYC, Intel Xeon).", "HSE06-D3(BJ) single point of a molecule in the DFT code, with a search for lower electronic states, 4 runs (4 atoms): 13 to 36 s each on 8 vCPUs (AMD EPYC).", "ωB97M-V single point of a molecule in the DFT code, with a search for lower electronic states, 4 runs (4 atoms): 33 to 116 s each on 8 vCPUs (AMD EPYC, Intel Xeon).", "rev-vdW-DF2 single point, with a search for lower electronic states, 4 runs (150 atoms): 56 to 199 s each on 16 vCPUs (AMD EPYC, Intel Xeon).", "RPBE single point, with a search for lower electronic states, 4 runs (150 atoms): 42 to 55 s each on 16 vCPUs (AMD EPYC).", "HSE06-D3(BJ) single point, with a search for lower electronic states (150 atoms): 17 s on one H100.", "ωB97M-V single point, with a search for lower electronic states (150 atoms): 42 s on one H100.", "rev-vdW-DF2 single points on 4 structures in the DFT code, with a search for lower electronic states (154 atoms): 379 s on 16 vCPUs (Intel Xeon 6975P-C).", "RPBE single points on 4 structures in the DFT code, with a search for lower electronic states (154 atoms): 318 s on 16 vCPUs (Intel Xeon).", "HSE06-D3(BJ) single points on 4 structures in the DFT code, with a search for lower electronic states (154 atoms): 79 s on one H100.", "ωB97M-V single points on 4 structures in the DFT code, with a search for lower electronic states (154 atoms): 150 s on one H100.", "r²SCAN+rVV10 force constants by finite differences in the DFT code, 5 runs (150 to 154 atoms): 635 to 3,072 s each on 16 vCPUs (AMD EPYC, Intel Xeon).", "r²SCAN+rVV10 force constants by finite differences in the DFT code, 2 runs (4 atoms): 57 to 209 s each on 8 vCPUs (AMD EPYC, Intel Xeon).", "search for bound states with the learned potential PET-MAD and D3(BJ) (154 atoms): 236 s on 16 vCPUs (Intel Xeon).", "search for low forms with the learned potential PET-MAD and D3(BJ) (150 atoms): 3,029 s on 32 vCPUs (AMD EPYC).", "HSE06-D3(BJ) single point, with a search for lower electronic states, 2 runs (150 atoms): 19 s each on one H200.", "ωB97M-V single point, with a search for lower electronic states, 2 runs (150 atoms): 39 to 40 s each on one H200.", "HSE06-D3(BJ) single point, with a search for lower electronic states (150 atoms): 755 s on 16 vCPUs (Intel Xeon).", "ωB97M-V single point, with a search for lower electronic states (150 atoms): 2,712 s on 16 vCPUs (AMD EPYC).", "r²SCAN+rVV10 relaxation of a molecule in the DFT code, with the learned potential OrbMol-v2 choosing the steps, 2 runs (4 atoms): 14 to 22 s each on 16 vCPUs (AMD EPYC)."]}